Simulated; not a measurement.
{"formula": "CsRbAu2O2", "space_group": "Amm2", "property": "effective masses", "method": {"name": "r²SCAN+rVV10 without spin–orbit coupling or phonons, as the bare bands' conductivity masses, averaged over each edge's carriers at 300 K", "program": "The DFT code and BoltzTraP2 26.3.1", "known_error": "In our tests against HSE06 with spin–orbit coupling, r²SCAN's mean masses were 8% off for the electrons of 12 semiconductors and 13% off for the holes of nine, which were mostly too light."}, "notes": ["A carrier's mass is the harmonic mean over directions.", "The distance to the next band is the least at one k-point, among the states within 0.1 eV of the edge.", "Spin–orbit coupling on its heavy atoms can change the masses markedly.", "Coordinates of k are in the reciprocal axes of the conventional cell.", "The remaining notes are on the crystal's structure and ground state.", "In our tests on compounds of Rh, Ir, Pd, Pt or Au with oxygen or a halogen, the gap in r²SCAN+rVV10 was typically 30 to 50% narrower than HSE06's, which may itself be too wide."], "caution": "The crystal's structure or ground state is in some doubt; see the notes after the results.", "values": {"electron_mass_mₑ": 0.87, "electron_masses_by_direction_mₑ": {"along a": 0.65, "along b": 0.71, "along c": 2.0}, "electron_density_of_states_mass_mₑ": 1.5, "effective_density_of_conduction_states_at_300_K_per_cm3": 4.8e+19, "conduction_bottom_at": "near k = (0, 0.4, 0)", "distance_to_the_next_conduction_band_eV": 0.65, "hole_mass_mₑ": 0.57, "hole_masses_by_direction_mₑ": {"along a": 0.19, "along c": 12, "along b": 19}, "hole_density_of_states_mass_mₑ": 2.7, "effective_density_of_valence_states_at_300_K_per_cm3": 1.1e+20, "valence_top_at": "Γ", "distance_to_the_next_valence_band_eV": 0.05}, "structure": {"cell": {"a": 5.777, "b": 5.691, "c": 10.234}, "sites": [["Cs", "2a", 0, 0, 0], ["Rb", "2b", 0.5, 0, 0.3756], ["Au", "4c", 0.2509, 0, 0.6865], ["O", "2a", 0, 0, 0.5489], ["O", "2b", 0.5, 0, 0.8253]], "relaxed_in": "r²SCAN+rVV10", "starting_structure": "a calculated one from the Open Quantum Materials Database"}, "ground_state": {"method": "r²SCAN+rVV10", "program": "dft", "energy_above_hull_meV_per_atom": 72, "magnetic_order": "none"}, "notes_on_the_results": {"notes": ["The remaining notes are on the crystal's structure and ground state.", "The crystal's relaxation moved far from the starting structure."]}, "run_times": {"this_property": ["r²SCAN+rVV10 single point with band energies (6 atoms, 72 k-points, bands at 60 k-points): 21 s on 4 vCPUs (Intel Xeon).", "r²SCAN+rVV10 single point with band energies, 5 runs (6 atoms, 72 k-points): from 12 s (bands at 255 k-points) to 23 s (bands at 248 k-points) on 16 vCPUs (Intel Xeon), summing to 85 s.", "BoltzTraP2, band interpolation and Boltzmann transport (6 atoms, 3 bands, 731 irreducible k-points): 26 s on 4 vCPUs (AMD EPYC).", "Together these used 26 vCPU-minutes."]}}